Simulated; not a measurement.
{"formula": "CeRuAsO", "space_group": "P4/nmm", "property": "electric field gradients and quadrupole couplings", "method": {"name": "r²SCAN", "program": "dft", "known_error": "In our tests on 74 crystals, none a known magnet or with a U, 83 quadrupole couplings lay typically 10% from the measured ones, but small ones can be far off, and in four salts with nearly degenerate d orbitals Fe's Mössbauer splittings were mostly 1.6 to 3 times too large."}, "notes": ["The gradients are for atoms at rest. Vzz is the tensor's principal value of largest size. A coupling is the size of eQVzz/h, for the isotope's tabulated quadrupole moment Q (Stone, IAEA, INDC(NDS)-0833, 2021).", "Spin–orbit coupling is left out, which can move the gradients at and beside Ce. In our tests it moved some heavy elements' by next to nothing, and Bi's in Bi₂Se₃ by over half.", "The gradients are those of the magnetic state, whose order, uneven filling of the orbitals or slight distortion can give a site a gradient or an asymmetry that the structure's symmetry forbids. Where it makes a site's atoms differ, the largest is given. An NQR line leaves out the hyperfine field of that order, which would split it.", "The remaining notes are on the crystal's structure and ground state.", "r²SCAN leaves the 4f electron of trivalent Ce at the Fermi level, which can make an insulator a metal. A partly filled 4f shell has several states in r²SCAN, and a calculation can end in one that is up to 0.1 eV per atom above the lowest.", "r²SCAN can give a metal moments that are too large, or that the real one lacks, and can choose the wrong order."], "caution": "Some of these results are doubtful; see the notes after them.", "values": {"sites": {"Ce": {"Vzz_1e21_V_per_m2": null}, "Ru": {"Vzz_1e21_V_per_m2": 5.3, "asymmetry": 0.0, "isotope": "101Ru", "quadrupole_coupling_size_MHz": 59.0, "highest_NQR_line_MHz": 17.7}, "As": {"Vzz_1e21_V_per_m2": -4.41, "asymmetry": 0.0, "Vzz_axis": "along c", "isotope": "75As", "quadrupole_coupling_size_MHz": 33.1, "highest_NQR_line_MHz": 16.6}, "O": {"Vzz_1e21_V_per_m2": 0.04, "asymmetry": 0.0, "isotope": "17O", "quadrupole_coupling_size_MHz": 0.026, "highest_NQR_line_MHz": 0.008}}}, "structure": {"origin_choice": 2, "cell": {"a": 4.09, "c": 8.217}, "sites": [["Ce", "2c", 0.25, 0.25, 0.3565], ["Ru", "2a", 0.75, 0.25, 0], ["As", "2c", 0.25, 0.25, 0.844], ["O", "2b", 0.75, 0.25, 0.5]], "relaxed_in": "r²SCAN", "starting_structure": "a calculated one from the Materials Project"}, "ground_state": {"method": "r²SCAN", "program": "dft", "energy_above_hull_meV_per_atom": 0, "magnetic_order": "ferromagnetic", "kind_of_order_is_decided_in_this_method": false}, "notes_on_the_results": {"notes": ["In 10²¹ V/m², Vzz comes out as +3.84 (asymmetry 0.00) at Ce. That isn't given as a value, since the f shell may be partly filled, and this calculation can't be relied on for which of its orbitals are filled.", "By Löwdin's projections, As's p orbital along the axis of Vzz holds 1.23 electrons, and the two across it 1.16 each on average. These counts move charge from anions to cations, so they compare only between sites with like neighbours, and to about 0.03 electron. In our tests an imbalance of under 0.2 electron followed the gradient poorly.", "At Ru and O, a coarser mesh of k-points may change the gradient by up to a quarter, or by 0.04 × 10²¹ V/m² where it is small.", "The remaining notes are on the crystal's structure and ground state.", "The magnetic order is undecided, since the states that were compared may fill their orbitals differently."]}, "run_times": {"this_property": ["r²SCAN single point with electric field gradients, 2 runs (8 atoms, spin-polarised): 53 s (1,352 k-points) and 87 s (2,744 k-points) on 16 vCPUs (AMD EPYC).", "r²SCAN single point (8 atoms, 648 k-points, spin-polarised): 95 s on 4 vCPUs (AMD EPYC).", "Together these used 44 vCPU-minutes."]}}